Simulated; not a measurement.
{"formula": "Ca2PuTiN4", "space_group": "P2/m", "property": "plasma frequency and Fermi velocity", "method": {"name": "r²SCAN", "program": "The DFT code and BoltzTraP2 26.3.1", "known_error": "In our tests on 28 metals, its plasma frequencies missed the measured ones by 13% in the median and were mostly too high, most of all in the magnets Fe and FeSn, at 1.7 and 2.6 times the measured."}, "notes": ["The sums over the Fermi surface are at 300 K, without spin–orbit coupling. The plasma frequency is Drude's, unscreened. All electrons are taken to have one mean free path λ, which isn't calculated. Correlations that make electrons heavier are left out.", "In reality an actinide's 5f bands are much changed by spin–orbit coupling and by correlation, which are left out, so these figures are only a rough guide wherever those bands reach the Fermi level.", "These are the figures of the magnetic order that is given, and can change much with that order.", "The remaining notes are on the crystal's structure and ground state.", "A partly filled 5f shell has several states in r²SCAN, and a calculation can end in one that is up to 0.1 eV per atom above the lowest, with another gap and another ranking of the magnetic orders. In our tests, r²SCAN's volumes for metals with moments on plutonium ran from 6% too small to 10% too large.", "The ground state's moments on plutonium are the spins alone, without the orbital moments that spin–orbit coupling brings. The real moments on plutonium, and their order, may be quite different, and in many such metals they vanish.", "DFT can miss strong correlation in the 5f bands of plutonium, so the real states at the Fermi level may be quite different.", "r²SCAN can give a metal moments that are too large, or that the real one lacks, and can choose the wrong order."], "caution": "Some of these results are doubtful; see the notes after them.", "values": {"plasma_frequency_eV": 0.69, "rms_fermi_velocity_1e5_m_per_s": 2.21, "resistivity_times_mean_free_path_1e-16_ohm_m2": 258, "lowest_plasma_frequency_eV": 0.46, "highest_plasma_frequency_eV": 0.94, "resistivity_times_mean_free_path_along_best_axis_1e-16_ohm_m2": 144, "resistivity_times_mean_free_path_along_worst_axis_1e-16_ohm_m2": 582, "spin_polarisation_of_current_percent": 80}, "structure": {"cell": {"a": 5.721, "b": 3.329, "c": 5.859, "beta": 108.42}, "sites": [["Ca", "1a", 0, 0, 0], ["Ca", "1e", 0.5, 0.5, 0], ["Pu", "1f", 0, 0.5, 0.5], ["Ti", "1g", 0.5, 0, 0.5], ["N", "2m", 0.2594, 0, 0.7125], ["N", "2n", 0.2731, 0.5, 0.2888]], "relaxed_in": "r²SCAN", "starting_structure": "a calculated one from the Alexandria database"}, "ground_state": {"method": "r²SCAN", "program": "dft", "energy_above_hull_meV_per_atom": 73, "magnetic_order": "ferromagnetic", "kind_of_order_is_decided_in_this_method": false}, "notes_on_the_results": {"notes": ["The plasma frequency is 0.94 eV at 9° from a, 0.60 along b and 0.46 at 9° from the normal to the ab plane, with a root mean square of 0.69.", "The resistivity times λ is 144 × 10⁻¹⁶ Ω m² at 6° from a, 335 along b and 582 at 6° from the normal to the ab plane, with a harmonic mean of 258.", "The mean plasma frequency is 0.66 eV for the majority spin and 0.22 eV for the minority spin, which add in squares. In these sums the two spins have 0.04 and 0.01 states per eV and atom, with root-mean-square velocities of 2.22 and 2.15 × 10⁵ m/s. With one relaxation time, the current's spin polarisation is 80%, in favour of the majority spin.", "These figures aren't quite converged: between the two densest k-meshes that were used, the lowest, the middle and the highest plasma frequency differ by 0.00, 0.00 and 0.05 eV, and their root mean square by 3%.", "A check of the slopes at some points suggests that the interpolation makes the plasma frequency about 5% too low.", "In this method it has few carriers, whose number rests on a slight overlap of the bands, so these figures are only rough.", "The remaining notes are on the crystal's structure and ground state.", "The magnetic order is undecided, since the lowest states are too close to rank with confidence.", "The ground state's bands, in r²SCAN, touch or overlap only slightly, and that functional can close a real gap.", "Spin–orbit coupling takes the ground state's density of states at the Fermi level from 0.07 to 0.19 per eV per atom."]}, "run_times": {"this_property": ["r²SCAN single point with band energies, 23 runs (8 atoms, 960 k-points, spin-polarised): from 2.1 min (bands at 1,007 k-points) to 12 min (bands at 979 k-points) on 16 vCPUs, summing to 1.8 h.", "BoltzTraP2, band interpolation and Boltzmann transport, 3 runs (8 atoms, 7 bands): from 3 s (200 irreducible k-points) to 9 s (1,464 irreducible k-points) on 4 vCPUs (AMD EPYC), summing to 15 s.", "BoltzTraP2, band interpolation and Boltzmann transport, 2 runs (8 atoms, 7 bands): 37 s (3,917 irreducible k-points) and 5.0 min (11,070 irreducible k-points) on 32 vCPUs (AMD EPYC).", "Together these used 32 vCPU-hours."]}}